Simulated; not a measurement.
{"material": "amorphous Si₈₄Al₁₆ oxide", "family": "silicate glasses and oxynitrides", "design": {"base": "Si", "second": "Al", "second_percent": 16, "third": null, "third_percent": 0, "fourth": null, "fourth_percent": 0, "nitrogen": 0}, "nominal_atomic_percent": {"Al": 5.48, "O": 65.75, "Si": 28.77}, "method": "One cell of this glass, which learned potentials quenched from the melt and DFT then relaxed. One cell's values scatter about the glass's. Springs kept the hot anions from pairing. So fast a quench leaves more disorder than a real glass has, and the composition may really crystallise or unmix. VASP then calculated the cells in r²SCAN+rVV10 at one k-point, without spin. A cell counts as relaxed if no force is over 0.15 eV/Å. A learned potential proposes how the ions follow a strain or a field, and directions in which it slides are pinned. That can leave one cell's modulus a fifth too high. The moduli are Voigt's averages, an upper bound. Neighbours are counted within 1.32 times the cation's usual distance to its three nearest anions, and their means are over the cations. The mean bond length averages each kind of bond's median. The formation energy is from the elements' crystals and molecules, whose runs had their own cutoff and k-meshes, with no correction. The electrons' responses are plain r²SCAN's. The spectrum is of independent electrons on a finer mesh, with the empty bands raised by HSE06's shift. Tauc's line is fitted where α is 30,000 to 200,000 per cm, and no gap is given where it ends well below the cells' lowest transitions. The index is at 633 nm, from ε∞ in a finite field, with that spectrum's dispersion.", "check_against_measurements": {"summary": "Against measurements on dense films and bulk glasses of oxides and oxynitrides, this method's mean error, and its root-mean-square error in a change, were: density 1% low and 5% (45 cases); Young's modulus 18% low and 21% (29 cases); index 1% high and 3% (34 cases); dielectric constant κ 3% low and 37% (76 cases); Tauc gap 13% low and 23% (31 cases, and 1 with no value). Over amorphous materials of all sorts, they were 1% high and 2% for 50 bond lengths, and 1% high and 13% for 53 coordination numbers. No formation energy or thermal conductivity was compared.", "properties": {"density": {"bar": "met", "least_change_taken_as_resolved": "12%"}, "Young's modulus": {"bar": "missed, with an error in a change of 21% (23% among films), against a bar of 11% and 64% for predicting no change", "least_change_taken_as_resolved": "26%"}, "refractive index": {"bar": "missed, with an error in a change of 4.1% among films, against a bar of 3.5% and 19% for predicting no change", "least_change_taken_as_resolved": "7%"}, "dielectric constant κ": {"bar": "missed, with an error in a change of 37% (45% among films), against a bar of 15% and 90% for predicting no change", "least_change_taken_as_resolved": "57%"}, "Tauc gap": {"bar": "missed, with an error in a change of 23%, against a bar of 9% and 39% for predicting no change", "least_change_taken_as_resolved": "26%"}, "mean bond length": {"bar": "missed, with an error in a change of 2.7% among films, against a bar of 2% and 22% for predicting no change", "least_change_taken_as_resolved": "4%"}, "mean coordination number": {"bar": "missed, with an error in a change of 13% (15% among films), against a bar of 10% and 69% for predicting no change", "least_change_taken_as_resolved": "17%"}}}, "atoms_in_the_cell": {"Al": 6, "O": 65, "Si": 28}, "density_g_per_cm3": 2.262, "youngs_modulus_gpa": 73.732, "mean_coordination": 4.0, "mean_bond_length_angstrom": 1.641, "formation_energy_ev_per_atom": -2.967, "static_dielectric_constant": 4.111, "refractive_index": 1.479, "tauc_gap_ev": 7.155, "bulk_modulus_gpa": 49.645, "shear_modulus_gpa": 29.435, "electronic_dielectric_constant": 2.163, "hse06_gap_between_levels_at_gamma_ev": 6.24, "failures": [], "structure_from_the_learned_potential": {"cubic_cell_side_angstrom": 11.371, "positions_angstrom": {"Al": [[6.128, 3.301, 0.857], [9.266, 11.122, 0.853], [10.499, 11.254, 7.112], [8.826, 8.659, 0.025], [0.868, 0.885, 0.683], [6.116, 6.372, 6.531]], "O": [[3.492, 9.284, 1.438], [3.733, 2.602, 3.446], [1.907, 10.653, 9.274], [3.286, 6.666, 0.91], [8.389, 0.684, 1.945], [9.396, 3.021, 2.738], [4.069, 1.677, 9.338], [2.008, 1.554, 7.889], [10.632, 0.725, 3.188], [1.261, 8.496, 5.343], [8.647, 0.802, 9.418], [5.917, 2.101, 11.047], [3.931, 5.287, 3.075], [6.973, 1.517, 6.641], [4.384, 1.788, 6.734], [1.085, 8.071, 1.224], [4.17, 9.439, 8.523], [6.668, 6.154, 4.902], [5.982, 8.047, 7.035], [1.512, 4.158, 3.215], [7.12, 5.535, 7.696], [11.179, 10.702, 5.653], [6.181, 0.1, 9.368], [10.429, 0.84, 0.006], [2.644, 8.433, 10.462], [9.995, 4.79, 0.765], [0.893, 2.083, 4.738], [4.656, 5.447, 6.413], [1.794, 8.428, 7.972], [1.373, 1.655, 2.128], [9.56, 1.285, 6.826], [11.154, 0.845, 8.809], [7.868, 9.631, 8.668], [6.056, 9.605, 1.807], [8.371, 1.232, 4.475], [2.199, 6.29, 6.625], [9.862, 3.039, 10.039], [9.252, 6.024, 4.879], [8.946, 7.39, 7.818], [5.522, 7.059, 2.161], [8.75, 5.42, 9.778], [3.66, 8.607, 6.117], [9.962, 9.472, 1.172], [8.111, 10.363, 11.1], [9.756, 8.302, 10.045], [5.53, 1.022, 4.555], [4.589, 11.121, 11.285], [4.453, 0.283, 2.382], [2.592, 4.119, 5.28], [0.872, 10.598, 1.104], [11.191, 4.413, 5.391], [7.57, 7.748, 0.672], [10.294, 9.771, 7.923], [8.653, 3.486, 5.64], [7.753, 7.868, 3.258], [5.179, 4.746, 0.822], [1.618, 11.01, 3.964], [6.081, 2.495, 2.391], [7.909, 3.782, 0.533], [11.29, 9.216, 3.32], [3.117, 3.871, 7.83], [8.074, 5.338, 2.709], [1.522, 1.523, 10.599], [5.39, 10.66, 6.54], [9.736, 5.028, 7.395]], "Si": [[0.662, 9.83, 4.636], [9.163, 4.288, 10.806], [8.39, 1.903, 5.947], [6.721, 8.106, 1.991], [1.433, 0.797, 9.186], [8.582, 5.857, 8.189], [2.661, 9.231, 9.074], [5.15, 0.936, 10.305], [2.632, 8.129, 0.671], [5.007, 1.593, 3.158], [3.109, 4.051, 3.58], [0.18, 9.316, 1.735], [3.193, 5.004, 6.652], [9.275, 8.756, 8.577], [7.915, 6.394, 3.986], [4.882, 9.186, 7.051], [7.644, 10.907, 9.592], [4.513, 5.92, 1.67], [10.027, 1.444, 9.877], [9.65, 4.75, 5.815], [0.998, 3.674, 4.683], [3.469, 2.274, 7.952], [9.167, 1.432, 3.117], [0.858, 1.003, 3.501], [4.672, 10.403, 1.389], [5.574, 0.847, 6.145], [2.238, 7.932, 6.497], [8.887, 4.27, 1.874]]}}, "structure_relaxed_by_dft": {"cubic_cell_side_angstrom": 11.343, "positions_angstrom": {"Al": [[6.122, 3.289, 0.86], [9.236, 11.095, 0.848], [10.487, 11.255, 7.099], [8.8, 8.635, 0.013], [0.862, 0.894, 0.676], [6.101, 6.341, 6.511]], "O": [[3.466, 9.262, 1.456], [3.733, 2.594, 3.439], [1.906, 10.626, 9.273], [3.276, 6.641, 0.925], [8.355, 0.687, 1.934], [9.389, 3.013, 2.74], [4.035, 1.667, 9.32], [1.993, 1.527, 7.847], [10.615, 0.713, 3.156], [1.246, 8.474, 5.327], [8.613, 0.81, 9.388], [5.892, 2.081, 11.033], [3.932, 5.282, 3.092], [6.961, 1.51, 6.641], [4.374, 1.784, 6.718], [1.069, 8.043, 1.228], [4.161, 9.407, 8.507], [6.647, 6.124, 4.883], [5.971, 8.011, 7.017], [1.507, 4.149, 3.199], [7.108, 5.505, 7.67], [11.171, 10.707, 5.642], [6.151, 0.099, 9.333], [10.394, 0.842, 0.004], [2.643, 8.4, 10.447], [9.989, 4.776, 0.767], [0.893, 2.067, 4.724], [4.639, 5.425, 6.409], [1.784, 8.408, 7.957], [1.39, 1.655, 2.116], [9.552, 1.318, 6.826], [11.121, 0.828, 8.783], [7.846, 9.609, 8.626], [6.038, 9.586, 1.794], [8.372, 1.223, 4.477], [2.179, 6.269, 6.605], [9.845, 3.041, 10.003], [9.235, 6.028, 4.879], [8.93, 7.371, 7.779], [5.517, 7.041, 2.174], [8.729, 5.424, 9.764], [3.648, 8.577, 6.104], [9.927, 9.448, 1.161], [8.086, 10.335, 11.062], [9.735, 8.288, 10.006], [5.527, 1.01, 4.548], [4.554, 11.076, 11.247], [4.446, 0.296, 2.367], [2.586, 4.103, 5.268], [0.862, 10.579, 1.089], [11.16, 4.395, 5.373], [7.556, 7.718, 0.673], [10.272, 9.763, 7.889], [8.61, 3.496, 5.621], [7.742, 7.866, 3.261], [5.175, 4.731, 0.829], [1.635, 10.972, 3.944], [6.097, 2.5, 2.403], [7.899, 3.766, 0.533], [11.245, 9.208, 3.311], [3.082, 3.855, 7.815], [8.07, 5.335, 2.701], [1.5, 1.545, 10.563], [5.384, 10.626, 6.529], [9.726, 5.01, 7.387]], "Si": [[0.658, 9.813, 4.624], [9.152, 4.286, 10.779], [8.371, 1.912, 5.941], [6.709, 8.093, 1.99], [1.426, 0.793, 9.162], [8.566, 5.843, 8.171], [2.652, 9.204, 9.065], [5.122, 0.925, 10.281], [2.619, 8.101, 0.685], [5.013, 1.593, 3.153], [3.105, 4.039, 3.569], [0.169, 9.297, 1.725], [3.174, 4.986, 6.641], [9.258, 8.741, 8.535], [7.899, 6.387, 3.978], [4.874, 9.156, 7.037], [7.616, 10.881, 9.557], [4.509, 5.905, 1.68], [9.998, 1.444, 9.846], [9.625, 4.745, 5.803], [0.994, 3.657, 4.666], [3.446, 2.261, 7.928], [9.148, 1.423, 3.108], [0.869, 0.993, 3.481], [4.649, 10.376, 1.387], [5.565, 0.841, 6.136], [2.22, 7.91, 6.48], [8.877, 4.258, 1.874]]}}, "run_times": ["melt and quench on the learned potential PET-MAD-S 1.6 (with VASP's single points, to correct its pressure), 3 runs (97 to 102 atoms): 5,120 to 5,776 s each on 4 vCPUs (AMD EPYC).", "r²SCAN+rVV10 relaxation in VASP, 6 runs (97 to 102 atoms): 259 to 537 s each on 16 vCPUs (AMD EPYC).", "r²SCAN response to a field in VASP, 4 runs (97 to 102 atoms): 745 to 1,587 s each on 16 vCPUs (AMD EPYC, Intel Xeon).", "r²SCAN+rVV10 force constants in VASP, 4 runs (97 to 102 atoms): 397 to 521 s each on 16 vCPUs (AMD EPYC).", "r²SCAN+rVV10 elastic constants in VASP, 6 runs (97 to 102 atoms): 585 to 1,030 s each on 16 vCPUs (AMD EPYC, Intel Xeon).", "HSE06 levels in VASP, 4 runs (97 to 102 atoms): 81 to 176 s each on 16 vCPUs (AMD EPYC, Intel Xeon).", "r²SCAN optical spectrum in VASP, 4 runs (97 to 102 atoms): 371 to 447 s each on 16 vCPUs (AMD EPYC, Intel Xeon).", "melt and quench on the learned potential PET-MAD-S 1.6, 3 runs (102 atoms): 3,906 to 7,763 s each on 4 vCPUs (AMD EPYC, Intel Xeon).", "r²SCAN response to a field in VASP (again, by damped steps, as the Born charges had missed their sum rule), 3 runs (97 to 102 atoms): 1,373 to 1,522 s each on 16 vCPUs (AMD EPYC)."]}